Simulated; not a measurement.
{"title": "First ligand exchange, on β-Si₃N₄(0001) with 6.0 NH₂ and 6.0 NH per nm²: Al(NMe₂)₃ monomer binds at N–H and loses NMe₂ as HNMe₂", "sort": "first ligand exchange", "process": "Steps of this sort occur in a precursor's half-cycle of atomic layer deposition. These molecules and this surface are one of many combinations that were calculated for comparison, and need not be a working process.", "equation": "N–H* + Al(NMe₂)₃ → N–Al(NMe₂)₂* + HNMe₂", "notation": "A star marks what is bound to the surface. NMe₂ is dimethylamido. Al(NMe₂)₃ arrives as a monomer. Such compounds can form dimers or chains, and the energies leave out what it takes to part those.", "surface": "β-Si₃N₄(0001) with 6.0 NH₂ and 6.0 NH per nm²", "molecules": ["Al(NMe₂)₃, tris(dimethylamido)aluminium", "HNMe₂, dimethylamine"], "series": [{"series": "on several surfaces: Al(NMe₂)₃ monomer binds at X–H and loses NMe₂ as HNMe₂", "what_changes": "the surface", "here": "β-Si₃N₄(0001) with 6.0 NH₂ and 6.0 NH per nm²"}, {"series": "on β-Si₃N₄(0001) with 6.0 NH₂ and 6.0 NH per nm²: M(NMe₂)₃ binds at N–H and loses NMe₂ as HNMe₂", "what_changes": "the central atom M", "here": "Al (monomer)"}, {"series": "on β-Si₃N₄(0001) with 6.0 NH₂ and 6.0 NH per nm²: AlL₃ binds at N–H and loses L as HL", "what_changes": "the ligand L", "here": "NMe₂ (monomer)"}, {"series": "on β-Si₃N₄(0001) with 6.0 NH₂ and 6.0 NH per nm²: a precursor of Al binds at N–H and loses NMe₂ as HNMe₂", "what_changes": "the rest of the precursor", "here": "Al(NMe₂)₃ monomer"}], "method": {"slab": "The slab was cut from the bulk crystal, with five atomic planes. Its lowest layers are held at the bulk's places, and their cut bonds are capped with H. Its top was annealed with the learned potential PET-MAD-S 1.6, and r²SCAN+rVV10 then chose among several forms. The cell has r²SCAN+rVV10's own lattice constants. The crystal's own narrow channels run straight through the slab, to its held back. For this record DFT relaxed all but the 60 held atoms of the slab's 159 (Si₄₅N₆₉H₄₅), in a periodic cell of 13.16 by 13.16 Å at 120° (1.50 nm²) that is 25 Å high. Any DFT that went into making the slab beforehand, as for its lattice constants, was done in our DFT code, another plane-wave PAW code.", "dft": "Plane-wave PAW DFT in VASP 6.6.1, with a cutoff of 500 eV, the Γ point alone, Gaussian smearing of 0.01 eV and a dipole correction. Each gas is one molecule in a box, at the same cutoff. The PAW datasets are VASP's Al, C_GW_new, H_GW, N_GW_new and Si, whose projectors are applied in real space on slabs. Structures were converged on r²SCAN+rVV10's own forces, to 0.03 eV/Å unless a doubt says otherwise, by our optimiser, in which a learned potential only chooses the next point. Each energy is then a single point from a fresh start, with its total moment held at a whole number. Where a closed shell on a slab had orbitals that polarise easily, or a narrow gap, a start with opposed moments was tried too, and a triplet if that won, if the gap was narrow or, in r²SCAN+rVV10, if one atom had filled and empty levels close together. A molecule with a small gap was tried at other total moments. Other methods began from r²SCAN+rVV10's moments, and on a slab kept an open shell's total. The lowest state is given, and that search can miss a lower one. The values in HSE06-D3(BJ), rev-vdW-DF2 and RPBE are such single points on r²SCAN+rVV10's structures, and not those methods' own minima or saddles. RPBE has no dispersion term, so can put a state that dispersion binds, as it does a large adsorbed molecule, far too high. Short launches in RPBE start each run, seed its spins, and print the charges of r²SCAN+rVV10's orbitals, which they then hold still. Their energies and forces, of which VASP can warn, aren't used.", "search": "Paths were searched with the potential PET-MAD (PET-MAD-S 1.6, learned from r²SCAN without spin), with D3(BJ) added. From 18 choices of reacting atoms it relaxed 224 poses with the bonds half made, tried to climb from 32 of them to saddles, and drove the bonds from 20 other starts, and found 42 paths, repeats included. The choices were of these sorts: at an NH₂ bonded to one Si, with that group's own hydrogen; at an NH bonded to two Si, with that group's own hydrogen; at an NH₂ bonded to one Si, with the proton of a neighbour, an NH bonded to two Si; at an NH bonded to two Si, with the proton of a neighbour, an NH₂ bonded to one Si; at an NH bonded to two Si, with that group's own hydrogen, from a start that also touches an NH₂ bonded to one Si; at an NH₂ bonded to one Si, with that group's own hydrogen, from a start that also touches an NH bonded to two Si; at an NH₂ bonded to one Si, with that group's own hydrogen, from a start that also touches an NH₂ bonded to one Si. A second learned potential made 179 further searches for saddles and relaxed 200 poses of the adsorbed gas. 7 of the lowest paths were then tried in DFT. The record gives one that runs downhill from the gas if there is one, and otherwise the lowest, preferring those without side reactions. Each saddle has a negative curvature in DFT, and was followed down on both sides. A lower path, or another reaction altogether, may exist. Any barrier between the gas and the path's start wasn't searched for in DFT.", "clusters": "A value “on a cluster” is the slab's in HSE06-D3(BJ), plus the named method's less HSE06-D3(BJ)'s on C6H27AlN6Si2, which is cut from each structure around the reacting atoms, with H on its 5 cut bonds. A gas is its own cluster. Those runs are PySCF's, all-electron and scalar-relativistic (X2C), with density fitting and no counterpoise correction. The functionals are in x2c-TZVPPall with added diffuse functions, and the VV10 and rVV10 terms are evaluated on densities that were converged without them. Whatever the cluster leaves out, such as most of a molecule's binding by dispersion, stays the hybrid's. As a test of the cut, the change from r²SCAN+rVV10 to HSE06-D3(BJ) in the barrier differs by 0.01 eV between cluster and slab, or 1% of that value. In six other cases, ωB97M-V's values on a cluster lay a mean 0.07 eV (6%) from its values on the whole slab in our DFT code, mostly binding more, and 0.19 eV (25%) for one adsorption.", "zero_point_terms": "They are harmonic, from the vibrations of 20 atoms at and around the reacting bonds, with all the others held. Each is for r²SCAN+rVV10's own states, and needn't suit a method whose value is between others. None is given for a value whose free molecule isn't wholly among those atoms. DFT's are from central differences of 0.03 Å, which soften the turning of an X–H, so that a free H₂'s or HF's reads up to about 200i cm⁻¹. "}, "known_errors": ["This sort of step missed our check against measurements. Against 4 measured apparent activation energies, of silanes with silica's OH and of water with Al–CH₃, with zero-point terms added, r²SCAN+rVV10 was off by 0.27 eV on average (31% of their mean size), and too low in 2. On the same structures the error was 0.26 eV (30%) in HSE06-D3(BJ), 0.28 eV (33%) in rev-vdW-DF2, 0.48 eV (56%) in RPBE. Of 5 differences over 0.3 eV between those cases, r²SCAN+rVV10 had the right sign in 3, and was off by 0.45 eV (55%) on average. One reference was measured in supercritical CO₂, and one is our slope through two measured rates. No barrier of a metal precursor, or on a nitride, was checked. As a rough test of energies, one molecule's ligand exchanges in r²SCAN+rVV10 released this share of a whole cycle's measured heat, which includes the film's condensation: 72% for Al₂O₃. These checks, and any counts of repeated searches, are from calculations in our DFT code, another code. On our DFT code's structures for 81 cases, VASP's barriers and energies differed from that code's by a mean 0.016 eV in r²SCAN+rVV10 (1.4% of their mean size), by 0.009 eV or less in HSE06-D3(BJ) and RPBE (under 1%), and by 0.031 eV in rev-vdW-DF2 (3%). In the 38 quickest of 64 cases that were repeated whole, r²SCAN+rVV10's values differed by a median 0.013 eV (1%). But three of those searches ended with another path or site, and had values up to fourfold, or 1.5 eV, apart.", "In 97 random steps of this kind, searched with one potential, a second search with twice the tries found a path more than 0.1 eV lower, or one with no barrier, in 16, where barriers averaged 0.9 eV. Three slower ones hadn't ended, and neither search can find a mechanism that wasn't among its routes.", "In our DFT code, a finer k-mesh moved barriers and reaction energies by under 0.01 eV on average (under 1%), and by 0.17 eV at most.", "Energies are electronic ones, extrapolated to no smearing, with no zero-point, thermal or entropy terms and no spin–orbit coupling. They hold for this slab and coverage, and the slab's size wasn't varied for this case."], "doubts": ["Some of these results are doubtful; see the notes after them."], "reacting_bonds": {"site_and_mechanism": "at an NH₂ bonded to one Si, with that group's own hydrogen, from a start that also touches an NH₂ bonded to one Si (as the search began, since a pair that it drew together doesn't meet on the path)", "bonds_to_form": ["H147–N162", "Al160–N143"], "bonds_to_break": ["N143–H147"], "pairs_that_the_search_drew_together": ["Al160–N134"], "bonds_free_to_break_or_stay": ["Al160–N162"]}, "outcome": "One saddle was found on the path. The path's largest rise is from the path's end to the products apart.", "values": [{"quantity": "barrier", "definition": "The energy of the saddle less that of the adsorbed complex. The path itself starts 0.10 eV above the latter, and no barrier between those two was calculated.", "eV": {"r²SCAN+rVV10": 0.59, "HSE06-D3(BJ)": 0.6, "rev-vdW-DF2": 0.53, "RPBE": 0.6, "ωB97M-V on a cluster": 0.73}, "agreement": "The slab's 3 methods with dispersion span 0.07 eV, or 12% of r²SCAN+rVV10's value.", "zero_point_term_to_add_eV": {"r²SCAN+rVV10": -0.1}}, {"quantity": "saddle's energy from the gas", "definition": "The energy of the saddle less that of the reactants apart. It's negative where the saddle lies below the gas's level.", "eV": {"r²SCAN+rVV10": -0.84, "HSE06-D3(BJ)": -0.86, "rev-vdW-DF2": -0.69, "RPBE": 0.86, "ωB97M-V on a cluster": -0.71}, "agreement": "The slab's 3 methods with dispersion agree on the sign, and span 0.17 eV, or 20% of r²SCAN+rVV10's value. RPBE, without dispersion, has the opposite sign to r²SCAN+rVV10."}, {"quantity": "reverse barrier", "definition": "The energy of the saddle less that of the path's end.", "eV": {"r²SCAN+rVV10": 1.09, "HSE06-D3(BJ)": 1.09, "rev-vdW-DF2": 1.02, "RPBE": 1.05, "ωB97M-V on a cluster": 1.26}, "agreement": "The slab's 3 methods with dispersion span 0.07 eV, or 6% of r²SCAN+rVV10's value.", "zero_point_term_to_add_eV": {"r²SCAN+rVV10": -0.16}}, {"quantity": "largest rise", "definition": "Each method's own largest rise from one state to a later one, between the reactants and the products, among the states that it calculated. In r²SCAN+rVV10 it's from the path's end to the products apart.", "eV": {"r²SCAN+rVV10": 1.62, "HSE06-D3(BJ)": 1.51, "rev-vdW-DF2": 1.44, "RPBE": 0.86, "ωB97M-V on a cluster": 1.56}, "agreement": "The slab's 3 methods with dispersion span 0.18 eV, or 11% of r²SCAN+rVV10's value.", "zero_point_term_to_add_eV": {"r²SCAN+rVV10": -0.11}}, {"quantity": "adsorption energy", "definition": "The energy of the adsorbed complex less that of the reactants apart. It's negative where the gas binds, before it reacts. Only places near the reacting sites were searched.", "eV": {"r²SCAN+rVV10": -1.43, "HSE06-D3(BJ)": -1.46, "rev-vdW-DF2": -1.22, "RPBE": 0.26, "ωB97M-V on a cluster": -1.45}, "agreement": "The slab's 3 methods with dispersion agree on the sign, and span 0.24 eV, or 17% of r²SCAN+rVV10's value. RPBE, without dispersion, has the opposite sign to r²SCAN+rVV10."}, {"quantity": "reaction energy", "definition": "The energy of the products apart less that of the reactants apart. It's negative where the step releases energy. The surface after was relaxed from this path's end, and may not be in its lowest form.", "eV": {"r²SCAN+rVV10": -0.32, "HSE06-D3(BJ)": -0.44, "rev-vdW-DF2": -0.27, "RPBE": 0.22, "ωB97M-V on a cluster": -0.41}, "agreement": "The slab's 3 methods with dispersion agree on the sign, and span 0.17 eV, or 53% of r²SCAN+rVV10's value. RPBE, without dispersion, has the opposite sign to r²SCAN+rVV10."}, {"quantity": "reaction energy to the lowest product found", "definition": "The same equation's energy, to the lowest product of a separate search over sites and conformers, which a learned potential proposed and DFT relaxed. No path to that product was calculated. This case's series take this value. Its route or site, before it relaxed: at an NH₂ bonded to one Si, with that group's own hydrogen, from a start that also touches an NH bonded to two Si. In it N101 is bonded to H125, Si89 and Si65; N153 is bonded to H159, Si93 and Al160; Al160 is bonded to N171, N180, N153 and N143.", "eV": {"r²SCAN+rVV10": -1.07, "HSE06-D3(BJ)": -1.16, "rev-vdW-DF2": -0.94, "RPBE": 0.05}, "agreement": "The slab's 3 methods with dispersion agree on the sign, and span 0.22 eV, or 21% of r²SCAN+rVV10's value. RPBE, without dispersion, has the opposite sign to r²SCAN+rVV10."}, {"quantity": "reaction energy before anything leaves", "definition": "The energy of the path's end less that of the reactants apart.", "eV": {"r²SCAN+rVV10": -1.94, "HSE06-D3(BJ)": -1.95, "rev-vdW-DF2": -1.71, "RPBE": -0.18, "ωB97M-V on a cluster": -1.97}, "agreement": "The slab's 3 methods with dispersion agree on the sign, and span 0.24 eV, or 12% of r²SCAN+rVV10's value. RPBE, without dispersion, has the same sign as r²SCAN+rVV10."}, {"quantity": "desorption energy of what leaves", "definition": "The energy of the products apart less that of the path's end. It includes the surface's relaxation afterwards, and no barrier to it was searched for.", "eV": {"r²SCAN+rVV10": 1.62, "HSE06-D3(BJ)": 1.51, "rev-vdW-DF2": 1.44, "RPBE": 0.4, "ωB97M-V on a cluster": 1.56}, "agreement": "The slab's 3 methods with dispersion agree on the sign, and span 0.18 eV, or 11% of r²SCAN+rVV10's value. RPBE, without dispersion, has the same sign as r²SCAN+rVV10.", "zero_point_term_to_add_eV": {"r²SCAN+rVV10": -0.11}}], "rate_constants": {"about": "log₁₀ of rates in s⁻¹ over one saddle at one site, by harmonic transition-state theory. Each takes its method's energies, and r²SCAN+rVV10's quantum vibrations of the atoms that the zero-point terms cover, with those under 50 cm⁻¹ raised to that. The spread is that of the methods with dispersion. It isn't the whole error, since tunnelling, other paths, anharmonic motion and the other atoms' entropy are left out. None is given where a barrier is too low for the theory, or from a molecule that the method binds by under 3kT. They haven't been checked against measurements, and aren't rates of growth or etching.", "tables": [{"of": "From the adsorbed complex over the saddle. The molecule can desorb instead, so this doesn't rank gases by how readily they react. The products lie above this saddle, so the whole step can be far slower.", "rates": [{"celsius": 100, "log10_per_second": {"r²SCAN+rVV10": 5.6, "HSE06-D3(BJ)": 5.4, "rev-vdW-DF2": 6.3, "RPBE": null, "ωB97M-V on a cluster": 3.6}, "spread_in_decades": 2.7}, {"celsius": 200, "log10_per_second": {"r²SCAN+rVV10": 7.0, "HSE06-D3(BJ)": 6.8, "rev-vdW-DF2": 7.5, "RPBE": null, "ωB97M-V on a cluster": 5.4}, "spread_in_decades": 2.1}, {"celsius": 300, "log10_per_second": {"r²SCAN+rVV10": 7.9, "HSE06-D3(BJ)": 7.8, "rev-vdW-DF2": 8.4, "RPBE": null, "ωB97M-V on a cluster": 6.6}, "spread_in_decades": 1.8}, {"celsius": 400, "log10_per_second": {"r²SCAN+rVV10": 8.6, "HSE06-D3(BJ)": 8.5, "rev-vdW-DF2": 9.0, "RPBE": null, "ωB97M-V on a cluster": 7.5}, "spread_in_decades": 1.5}]}, {"of": "Backwards from the path's end over the saddle. The molecule can desorb instead, so this doesn't rank gases by how readily they react.", "rates": [{"celsius": 100, "log10_per_second": {"r²SCAN+rVV10": 0.1, "HSE06-D3(BJ)": 0.2, "rev-vdW-DF2": 1.0, "RPBE": 0.7, "ωB97M-V on a cluster": -2.2}, "spread_in_decades": 3.2}, {"celsius": 200, "log10_per_second": {"r²SCAN+rVV10": 2.8, "HSE06-D3(BJ)": 2.9, "rev-vdW-DF2": 3.5, "RPBE": 3.3, "ωB97M-V on a cluster": 1.0}, "spread_in_decades": 2.5}, {"celsius": 300, "log10_per_second": {"r²SCAN+rVV10": 4.6, "HSE06-D3(BJ)": 4.6, "rev-vdW-DF2": 5.2, "RPBE": 5.0, "ωB97M-V on a cluster": 3.1}, "spread_in_decades": 2.1}, {"celsius": 400, "log10_per_second": {"r²SCAN+rVV10": 5.8, "HSE06-D3(BJ)": 5.9, "rev-vdW-DF2": 6.4, "RPBE": 6.2, "ωB97M-V on a cluster": 4.6}, "spread_in_decades": 1.8}]}]}, "notes": ["HSE06-D3(BJ)'s exact exchange is on VASP's coarser grid (PRECFOCK = Fast). "], "states": {"about": "All of these are r²SCAN+rVV10's, unless a key names another method. An atom's number is its place in the cell, and a bonded neighbour is any atom within about 1.3 times the sum of the covalent radii, which at a saddle can be a mere contact. Energies count from the surface before the step, with any arriving gas far away. An imaginary wavenumber is from DFT's curvature along a direction that the optimiser's model gave, so its size is roughly a lower limit. Stiff vibrations are the harmonic ones above 1300 cm⁻¹, of the atoms around the reacting bonds alone. A slab's gap and edges are those of the whole thin slab at its k-points, surface states and underside included, so they aren't the material's own. Where a molecule has no bound empty level, its LUMO is a state of its box. The dipole is the whole cell's, and is positive where its positive end is on top. Bader's charges are from VASP's smooth valence density, in basins that critic2 found, and in tests lay up to 0.23 e from those of our DFT code (about 6% of Si's, and 10% of H's). ", "in_order": [{"state": "the surface before the step", "is": "a minimum", "lengths_Å": {"N143–H147": 1.01}, "stiff_vibrations_per_cm": [1524, 1529, 3501, 3502, 3602, 3603], "bonded_neighbours_Å": {"N134": "H140 1.01, H137 1.01, Si86 1.73", "N143": "H149 1.01, H147 1.01, Si89 1.73", "H147": "N143 1.01"}, "bader_charges_e": {"N134": -1.67, "N143": -1.67, "H147": 0.43}, "gap_eV": {"r²SCAN+rVV10": 3.7, "HSE06-D3(BJ)": 4.14}, "band_edges_from_the_vacuum_eV": {"r²SCAN+rVV10": {"highest_filled": -4.24, "lowest_empty": -0.54}, "HSE06-D3(BJ)": {"highest_filled": -4.86, "lowest_empty": -0.72}}, "dipole_e_Å": 0.75}, {"state": "the arriving gas", "is": "a molecule of AlC₆H₁₈N₃", "lengths_Å": {"Al160–N162": 1.78}, "bonded_neighbours_Å": {"Al160": "N180 1.78, N171 1.78, N162 1.78", "N162": "C163 1.45, C161 1.45, Al160 1.78"}, "bader_charges_e": {"Al160": 2.35, "N162": -1.53}, "homo_lumo_gap_eV": {"r²SCAN+rVV10": 4.42, "HSE06-D3(BJ)": 4.9}}, {"state": "the adsorbed complex", "is": "a minimum off the path, the lowest that was found with the gas whole, which may lie at another site", "energy_eV": -1.43, "lengths_Å": {"Al160–N162": 1.85, "Al160–N134": 2.0, "Al160–H137": 2.43}, "bonded_neighbours_Å": {"N134": "H137 1.02, H140 1.03, Si86 1.80, Al160 2.00", "H137": "N134 1.02", "Al160": "N171 1.83, N180 1.84, N162 1.85, N134 2.00", "N162": "C163 1.45, C161 1.45, Al160 1.85"}, "bader_charges_e": {"N134": -1.75, "H137": 0.45, "Al160": 2.42, "N162": -1.46, "sum over the atoms from the gas": -0.02}, "gap_eV": {"r²SCAN+rVV10": 3.14, "HSE06-D3(BJ)": 3.78}, "dipole_e_Å": 0.0}, {"state": "the path's start", "is": "a minimum", "energy_eV": -1.32, "lengths_Å": {"H147–N162": 2.35, "Al160–N143": 2.01, "N143–H147": 1.03, "Al160–N134": 4.07, "Al160–N162": 1.86}}, {"state": "the saddle", "is": "a saddle", "energy_eV": -0.84, "lengths_Å": {"H147–N162": 1.36, "Al160–N143": 1.95, "N143–H147": 1.3, "Al160–N134": 3.97, "Al160–N162": 1.95}, "angles_deg": {"N143–H147–N162": 139, "Al160–N162–H147": 70, "H147–N143–Al160": 71, "N162–Al160–N143": 79}, "imaginary_wavenumber_per_cm": 1285, "bonded_neighbours_Å": {"N134": "H140 1.01, H137 1.02, Si86 1.71", "N143": "H149 1.03, H147 1.30, Si89 1.75, Al160 1.95", "H147": "N143 1.30, Al160 1.95", "Al160": "N180 1.81, N171 1.82, N162 1.95, N143 1.95, H147 1.95", "N162": "C161 1.46, C163 1.46, Al160 1.95"}, "bader_charges_e": {"N134": -1.71, "N143": -1.88, "H147": 0.46, "Al160": 2.41, "N162": -1.38}, "gap_eV": {"r²SCAN+rVV10": 3.58, "HSE06-D3(BJ)": 4.14}, "dipole_e_Å": 0.44}, {"state": "the path's end", "is": "a minimum", "energy_eV": -1.94, "lengths_Å": {"H147–N162": 1.04, "Al160–N143": 1.83, "N143–H147": 3.11, "Al160–N134": 4.03, "Al160–N162": 2.02}, "bonded_neighbours_Å": {"N134": "H140 1.01, H137 1.02, Si86 1.70", "N143": "H149 1.02, Si89 1.71, Al160 1.83", "H147": "N162 1.04", "Al160": "N180 1.82, N143 1.83, N171 1.84, N162 2.02", "N162": "H147 1.04, C161 1.48, C163 1.48, Al160 2.02"}, "bader_charges_e": {"N134": -1.74, "N143": -2.0, "H147": 0.48, "Al160": 2.42, "N162": -1.31}, "gap_eV": {"r²SCAN+rVV10": 3.44, "HSE06-D3(BJ)": 3.98}, "dipole_e_Å": 0.63}, {"state": "the surface after the step", "is": "a minimum", "lengths_Å": {"Al160–N143": 1.77, "Al160–N134": 4.08}, "stiff_vibrations_per_cm": [1531, 3352, 3400, 3616], "bonded_neighbours_Å": {"N134": "H140 1.01, H137 1.02, Si86 1.71", "N143": "H149 1.02, Si89 1.72, Al160 1.77", "Al160": "N143 1.77, N180 1.78, N171 1.80"}, "bader_charges_e": {"N134": -1.7, "N143": -2.04, "Al160": 2.37}, "gap_eV": {"r²SCAN+rVV10": 3.67, "HSE06-D3(BJ)": 4.22}, "band_edges_from_the_vacuum_eV": {"r²SCAN+rVV10": {"highest_filled": -4.43, "lowest_empty": -0.76}, "HSE06-D3(BJ)": {"highest_filled": -5.02, "lowest_empty": -0.8}}, "dipole_e_Å": 0.59}, {"state": "the leaving gas", "is": "a molecule of C₂H₇N", "lengths_Å": {"H147–N162": 1.01}, "bonded_neighbours_Å": {"H147": "N162 1.01", "N162": "H147 1.01, C163 1.45, C161 1.45"}, "bader_charges_e": {"H147": 0.4, "N162": -1.14}, "homo_lumo_gap_eV": {"r²SCAN+rVV10": 5.13, "HSE06-D3(BJ)": 5.61}}]}, "structures": {"about": "Positions in Å of the reacting groups and the atoms that hold them, with the vacuum along +z. The slab is periodic in its plane, so two bonded atoms may be printed a cell apart. The minima and saddles are r²SCAN+rVV10's.", "the path's start": "Si86 1.52 9.79 13.02; Si89 3.86 11.59 12.98; N134 2.13 9.03 14.42; H137 2.27 9.66 15.22; H140 1.83 8.10 14.68; N143 4.40 12.41 14.48; H147 4.08 13.39 14.41; H149 5.42 12.50 14.40; Al160 3.78 12.19 16.38; C161 1.96 14.39 17.23; N162 3.10 13.93 16.47; C163 4.20 14.87 16.65; H164 1.75 15.45 17.02; H165 1.05 13.83 16.97; H166 2.09 14.31 18.33; H167 5.09 14.57 16.08; H168 4.52 14.97 17.70; H169 3.91 15.88 16.30; C170 1.27 10.91 17.29; N171 2.65 10.82 16.85; C172 3.24 9.60 17.38; H173 1.18 10.76 18.38; H174 0.63 10.15 16.81; H175 0.83 11.89 17.07; H176 2.67 8.71 17.07; H177 4.27 9.49 17.04; H178 3.25 9.60 18.48; C179 5.28 11.86 18.70; N180 5.35 11.91 17.26; C181 6.70 11.90 16.80; H182 4.24 11.89 19.04; H183 5.80 12.71 19.17; H184 5.73 10.94 19.11; H185 6.76 11.85 15.71; H186 7.27 11.03 17.19; H187 7.27 12.80 17.12", "the saddle": "Si86 1.53 9.79 13.02; Si89 3.89 11.60 13.04; N134 2.11 9.00 14.42; H137 2.28 9.60 15.23; H140 1.81 8.07 14.65; N143 4.42 12.33 14.54; H147 3.86 13.32 15.16; H149 5.39 12.62 14.39; Al160 4.08 11.83 16.40; C161 2.37 14.31 16.92; N162 3.61 13.72 16.43; C163 4.76 14.53 16.84; H164 2.39 15.40 16.81; H165 1.51 13.94 16.34; H166 2.19 14.09 17.98; H167 5.68 14.14 16.38; H168 4.90 14.53 17.93; H169 4.64 15.57 16.50; C170 1.40 10.98 17.30; N171 2.77 10.68 16.94; C172 3.14 9.37 17.45; H173 1.22 10.83 18.38; H174 0.67 10.32 16.77; H175 1.14 12.01 17.08; H176 2.48 8.58 17.07; H177 4.16 9.12 17.17; H178 3.07 9.33 18.55; C179 5.57 11.17 18.70; N180 5.60 11.40 17.28; C181 6.94 11.48 16.78; H182 4.54 11.16 19.08; H183 6.12 11.94 19.26; H184 6.03 10.20 18.97; H185 6.94 11.61 15.70; H186 7.52 10.57 17.00; H187 7.51 12.32 17.23", "the path's end": "Si86 1.55 9.79 13.02; Si89 3.91 11.61 13.07; N134 2.07 8.98 14.41; H137 2.47 9.52 15.18; H140 1.86 8.02 14.60; N143 4.38 12.40 14.51; H147 1.85 13.45 15.97; H149 5.34 12.73 14.41; Al160 3.95 12.03 16.26; C161 1.97 13.37 18.02; N162 2.60 13.47 16.69; C163 3.34 14.75 16.61; H164 1.42 14.29 18.25; H165 1.29 12.53 18.07; H166 2.76 13.24 18.77; H167 3.79 14.86 15.62; H168 4.12 14.73 17.36; H169 2.67 15.59 16.80; C170 1.86 10.18 17.31; N171 3.18 10.45 16.78; C172 4.09 9.36 17.11; H173 1.81 10.27 18.41; H174 1.52 9.17 17.06; H175 1.12 10.86 16.87; H176 3.82 8.42 16.59; H177 5.11 9.61 16.83; H178 4.09 9.14 18.20; C179 5.41 11.97 18.73; N180 5.34 12.43 17.37; C181 6.44 13.30 17.07; H182 4.57 11.32 18.97; H183 5.41 12.81 19.46; H184 6.34 11.39 18.94; H185 6.39 13.67 16.04; H186 7.42 12.81 17.19; H187 6.47 14.19 17.73"}, "notes_on_the_results": {"doubts": ["This path's product lies 0.8 eV above the lowest that was found in r²SCAN+rVV10, so the rise to it is this path's alone, and the step's may be far lower."]}, "run_times": ["search for the step's paths with the learned potential PET-MAD and D3(BJ) (187 atoms): 8,708 s on 16 vCPUs (AMD EPYC).", "first guesses at the step's saddles with the learned potential PET-MAD and D3(BJ) (187 atoms): 843 s on 16 vCPUs (AMD EPYC).", "searches for saddles and their ends with a learned potential, and not DFT, 3 runs (187 atoms): 34 to 320 s each on one shared H100.", "relaxations with a learned potential, and not DFT, 2 runs (177 to 187 atoms): 41 to 63 s each on one shared H100.", "checks of the proposed structures with the learned potential PET-MAD and D3(BJ), 2 runs (187 atoms): 116 to 902 s each on 8 vCPUs (AMD EPYC).", "search for the lowest product with the learned potential PET-MAD and D3(BJ) (187 atoms): 1,029 s on 16 vCPUs (AMD EPYC).", "single points of a molecule or a capped cluster in HSE06-D3(BJ), ωB97M-V, r²SCAN+rVV10, in a triple-zeta basis, in PySCF, 3 runs (10 to 28 atoms): 27 to 197 s each on 8 vCPUs (AMD EPYC).", "single points of a molecule or a capped cluster in HSE06-D3(BJ), ωB97M-V, r²SCAN+rVV10, in a triple-zeta basis, in PySCF, 4 runs (32 to 42 atoms): 215 to 452 s each on 16 vCPUs (AMD EPYC, Intel Xeon)."]}